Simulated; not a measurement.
{"formula": "MgHgS2", "space_group": "Pmc2_1", "property": "dielectric response", "method": {"name": "r²SCAN perturbation theory, at 0 K", "program": "dft", "known_error": "In our tests against measurements, in r²SCAN, electronic permittivities of main-group and closed-shell compounds were typically 4% too high (65 crystals), and static ones under 20 were 4% off (85, mostly measured at room temperature)."}, "notes": ["The indices and the reflectance, at normal incidence, hold well below the gap and above the vibrations, and the polarisability is by Clausius and Mossotti's relation. A single permittivity is a mean over directions, and the single index and the reflectance follow from the mean electronic permittivity. The principal indices are listed lowest first, and the birefringence is their spread.", "Tensors have x along a and y in the plane of a and b, and a Born tensor is that of the atom at its site's listed position, with a row for each direction of the field. An element's sites are numbered in the structure's order.", "The listed frequencies are harmonic, at Γ and transverse, with each degenerate set given once. Stability away from Γ wasn't calculated.", "The static permittivity is for a cell that keeps its shape, so it leaves out any part from a piezoelectric strain.", "The values leave out spin–orbit coupling.", "The remaining notes are on the crystal's structure and ground state.", "The gap in r²SCAN is typically 20 to 30% too narrow, by our tests."], "caution": "Some of these results are doubtful; see the notes after them.", "values": {"static_permittivity": 11.3, "electronic_permittivity": 5.49, "ionic_permittivity": 5.86, "refractive_index": 2.34, "principal_refractive_indices": [2.307, 2.349, 2.37], "birefringence": 0.063, "reflectance_below_the_gap": 0.161, "electronic_polarisability_Å3_per_formula_unit": 13.9, "static_permittivity_tensor": [[12.5, 0, 0], [0, 9.49, 0], [0, 0, 12.0]], "electronic_permittivity_tensor": [[5.62, 0, 0], [0, 5.32, 0], [0, 0, 5.52]], "born_charges_e": [{"site": "Mg", "mean": 1.98, "tensor": [[1.8, 0, 0], [0, 2.15, -0.21], [0, 0.34, 2.01]]}, {"site": "Hg", "mean": 2.44, "tensor": [[2.63, 0, 0], [0, 2.17, -0.17], [0, 0.32, 2.52]]}, {"site": "S1", "mean": -2.3, "tensor": [[-2.52, 0, 0], [0, -2.18, 0.14], [0, -0.01, -2.19]]}, {"site": "S2", "mean": -2.13, "tensor": [[-1.9, 0, 0], [0, -2.14, 0.06], [0, 0.04, -2.34]]}], "infrared_active_frequencies_cm-1": [33, 53, 56, 84, 134, 175, 197, 220, 238, 251, 274, 282, 310, 331, 336, 347, 347], "permittivity_that_each_adds": [0.28, 0.02, 1.15, 0.79, 0.46, 0.12, 0.11, 0.85, 0.49, 0.32, 0.1, 0.04, 0.14, 0.05, 0.39, 0.3, 0.25], "other_optical_frequencies_cm-1": [24, 76, 210, 344], "highest_polar_longitudinal_frequency_cm-1": 385}, "structure": {"cell": {"a": 4.113, "b": 7.057, "c": 6.689}, "sites": [["Mg", "2a", 0, 0.1691, 0], ["Hg", "2b", 0.5, 0.3271, 0.4958], ["S", "2a", 0, 0.1538, 0.6341], ["S", "2b", 0.5, 0.3259, 0.1121]], "relaxed_in": "r²SCAN", "starting_structure": "a calculated one from the Alexandria database"}, "ground_state": {"method": "r²SCAN", "program": "dft", "energy_above_hull_meV_per_atom": 35, "magnetic_order": "none"}, "notes_on_the_results": {"notes": ["The k-mesh may be coarse for the vibrations. It wasn't refined further, since a small error in their forces would change the static permittivity by under 4%.", "Of the 5.86 that the ions add to the mean permittivity, 1.15 comes from the vibration at 56 cm⁻¹ (kinetic energy 42% S, 33% Mg and 25% Hg), 0.85 from that at 220 cm⁻¹ (89% S) and 0.79 from that at 84 cm⁻¹ (44% S, 34% Mg and 22% Hg). The lowest vibration that adds 0.1 or more is at 33 cm⁻¹ (86% Hg and 10% S), and adds 0.28. The polar vibrations' mean frequency, weighted by what each adds and taken over inverse squares, is 84 cm⁻¹.", "The lowest optical vibration's kinetic energy is 93% Hg, and the highest one's 52% S and 48% Mg."]}, "run_times": {"this_property": ["r²SCAN DFPT Γ-point phonons, permittivity and Born charges with their ground state (8 atoms, 90 k-points, further k-points of its own for the field's response): 52 s on 16 vCPUs (AMD EPYC)."]}}